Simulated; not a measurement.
{"material": "amorphous B₂Hf₂O₇ on InP", "family": "amorphous insulators on silicon, germanium and other cubic channels", "design": {"channel": "InP", "host": "Hf", "guest": "B", "share": 0.5, "nitrogen": 0}, "what": "one periodic stack of amorphous B₂Hf₂O₇ and InP(001), with two interfaces", "formula": "Hf28In48B28O110P40", "method": "A stack is periodic, with two abrupt interfaces on InP(001), and has no native oxide, interlayer, hydrogen or fixed charge. Both of the channel's faces end in In. The insulator has just enough extra anions to take the electrons of the faces' cut bonds. The insulator was melted and quenched between the faces by the learned potential PET-MAD, with every mass set to 25 u, under restraints that keep the channel whole, its back bonds free of anions, the anions apart and the film unpolarised. Then r²SCAN relaxed it for up to about eight steps at one k-point, with the channel's inner planes held, and lined up the two sides by the potentials at their atoms. The insulator's edges are medians over 6 cells of the glass alone, which PET-MAD quenched and r²SCAN relaxed. They are from PBE0 with 1/ε∞ of exact exchange, in one snapshot of PET-MAD's zero-point and 300 K vibrations. The channel's edges are HSE06's at r²SCAN's lattice, with the valence edge raised as spin–orbit coupling raises r²SCAN's. The code is our DFT code, but for the channel's lattice and spin–orbit shift and the glass's ε∞, which are VASP's.", "check_against_measurements": {"summary": "This method failed its check, against internal photoemission from one group on 12 channels and photoemission from seven groups on silicon. Between channels, a change in the insulator's conduction edge over the channel's valence edge was 0.68 eV off (root mean square), where 0.5 was allowed and predicting no change gives 0.70. A change of insulator was 0.69 eV off for electrons, against 0.64, and 0.87 for holes, against 0.92. Without silica, both were about twice as far off as predicting no change. Against internal photoemission, the conduction edges of insulators other than silica lay 0.5 eV too low on silicon, on average, and 0.5 eV too high on germanium. Barriers for holes were 0.7 eV too high on average, and Al₂O₃'s and HfO₂'s on silicon 0.9 to 2.3 eV too high. Nine of the alloy channels weren't compared, SiGe among them. The channel's gap, which the barrier for electrons subtracts, is unchecked, as are the density, the permittivity and the bonds.", "properties": {}}, "caveats": ["The potential feels no long-range field, and it sets where the ions near the interface end up, and so the interface's dipole. Melting eight pairs again in r²SCAN moved their mean barriers by up to 0.7 eV, and the standard errors leave that out.", "A stack has a gap if r²SCAN gives it over 0.3 eV at its one k-point. The others are averaged in, and the mean is unsound if they are the majority.", "By our own rule, a cell is partly crystallised if its cations' strongest Bragg peak is over half a perfect crystal's. Glassy ones have 0.15 to 0.4 of it, and some lie between.", "The hybrid's gaps of these glasses can miss those of real films by about 2 eV either way. Silica's is 9.9 eV against a measured 8.9 (Afanas'ev and Stesmans, 2000)."], "this_stack": {"electron_barrier_ev": 3.444, "hole_barrier_ev": 2.551, "r2scan_gap_at_one_k_point_ev": 1.891}, "mean_of_all_stacks": {"electron_barrier_ev": 3.438, "hole_barrier_ev": 2.556, "percent_with_a_gap": 90.0}, "partly_crystallised": false, "strongest_bragg_peak_of_the_cations": 0.139, "mean_atom_of_the_channel_faces": {"bonds_to_insulator_anions": 2.375, "bonds_to_insulator_cations": 0.125, "bonds_along_the_face": 0.0, "share_with_under_four_bonds": 0.0}, "largest_force_left_ev_angstrom": 0.182, "quench_ps": 13.8, "structure_from_learned_potential": {"lattice_angstrom": [[11.81, 0.0, 0.0], [0.0, 11.81, 0.0], [0.0, 0.0, 32.845]], "sites_fractional": [["In", 0.0069, 0.0049, 0.455], ["In", 0.2671, 0.2609, 0.4494], ["In", 0.0332, 0.5113, 0.4537], ["In", 0.2771, 0.7651, 0.4484], ["In", 0.4951, 0.0046, 0.4454], ["In", 0.7398, 0.2059, 0.4491], ["In", 0.4821, 0.4653, 0.4425], ["In", 0.7491, 0.7581, 0.445], ["P", 0.1296, 0.3763, 0.4046], ["P", 0.3759, 0.13, 0.4016], ["P", 0.1317, 0.8812, 0.4091], ["P", 0.382, 0.6246, 0.4031], ["P", 0.6384, 0.3624, 0.406], ["P", 0.8847, 0.1178, 0.4033], ["P", 0.6275, 0.8849, 0.4016], ["P", 0.8842, 0.6215, 0.41], ["In", 0.0024, 0.2546, 0.36], ["In", 0.2506, 0.0025, 0.3595], ["In", 0.0032, 0.7521, 0.3622], ["In", 0.2509, 0.5028, 0.3595], ["In", 0.5044, 0.2515, 0.3586], ["In", 0.7539, 0.0036, 0.3577], ["In", 0.5039, 0.7522, 0.3593], ["In", 0.755, 0.501, 0.3617], ["P", 0.125, 0.125, 0.3146], ["P", 0.375, 0.375, 0.3146], ["P", 0.125, 0.625, 0.3146], ["P", 0.375, 0.875, 0.3146], ["P", 0.625, 0.125, 0.3146], ["P", 0.875, 0.375, 0.3146], ["P", 0.625, 0.625, 0.3146], ["P", 0.875, 0.875, 0.3146], ["In", 0.0, 0.0, 0.2697], ["In", 0.25, 0.25, 0.2697], ["In", 0.0, 0.5, 0.2697], ["In", 0.25, 0.75, 0.2697], ["In", 0.5, 0.0, 0.2697], ["In", 0.75, 0.25, 0.2697], ["In", 0.5, 0.5, 0.2697], ["In", 0.75, 0.75, 0.2697], ["P", 0.125, 0.375, 0.2247], ["P", 0.375, 0.125, 0.2247], ["P", 0.125, 0.875, 0.2247], ["P", 0.375, 0.625, 0.2247], ["P", 0.625, 0.375, 0.2247], ["P", 0.875, 0.125, 0.2247], ["P", 0.625, 0.875, 0.2247], ["P", 0.875, 0.625, 0.2247], ["In", 0.0, 0.25, 0.1798], ["In", 0.25, 0.0, 0.1798], ["In", 0.0, 0.75, 0.1798], ["In", 0.25, 0.5, 0.1798], ["In", 0.5, 0.25, 0.1798], ["In", 0.75, 0.0, 0.1798], ["In", 0.5, 0.75, 0.1798], ["In", 0.75, 0.5, 0.1798], ["P", 0.125, 0.125, 0.1348], ["P", 0.375, 0.375, 0.1348], ["P", 0.125, 0.625, 0.1348], ["P", 0.375, 0.875, 0.1348], ["P", 0.625, 0.125, 0.1348], ["P", 0.875, 0.375, 0.1348], ["P", 0.625, 0.625, 0.1348], ["P", 0.875, 0.875, 0.1348], ["In", 0.0023, 0.9972, 0.0899], ["In", 0.2491, 0.2526, 0.0893], ["In", 0.0083, 0.4931, 0.0893], ["In", 0.2465, 0.7541, 0.0915], ["In", 0.507, 0.9973, 0.0888], ["In", 0.7547, 0.2408, 0.0899], ["In", 0.4934, 0.5056, 0.0895], ["In", 0.7532, 0.7457, 0.0899], ["P", 0.1263, 0.3695, 0.0407], ["P", 0.3803, 0.1274, 0.0445], ["P", 0.1234, 0.869, 0.0434], ["P", 0.358, 0.6279, 0.0464], ["P", 0.6185, 0.366, 0.0488], ["P", 0.888, 0.1249, 0.0434], ["P", 0.6352, 0.8721, 0.0426], ["P", 0.8797, 0.6186, 0.0455], ["In", 0.0183, 0.2315, 0.9896], ["In", 0.2338, 0.0179, 0.0053], ["In", 0.0047, 0.7354, 0.9978], ["In", 0.228, 0.5094, 0.9942], ["In", 0.4666, 0.2861, 0.0015], ["In", 0.7904, 0.9789, 0.002], ["In", 0.4895, 0.7511, 0.006], ["In", 0.7772, 0.4601, 0.0112], ["O", 0.1004, 0.9518, 0.5317], ["O", 0.4714, 0.4861, 0.9175], ["O", 0.095, 0.1634, 0.6331], ["O", 0.7194, 0.6967, 0.5815], ["O", 0.691, 0.6281, 0.7279], ["O", 0.1617, 0.4382, 0.6403], ["B", 0.5301, 0.6252, 0.8433], ["Hf", 0.6746, 0.0781, 0.893], ["B", 0.0688, 0.1885, 0.7676], ["B", 0.8913, 0.1471, 0.5258], ["O", 0.3341, 0.8515, 0.6505], ["O", 0.5693, 0.5905, 0.6513], ["O", 0.2965, 0.711, 0.5103], ["B", 0.5283, 0.9815, 0.5973], ["B", 0.4974, 0.2261, 0.9178], ["O", 0.9572, 0.3246, 0.8612], ["B", 0.0166, 0.2446, 0.8855], ["O", 0.5979, 0.683, 0.8709], ["O", 0.5305, 0.9432, 0.5568], ["Hf", 0.2678, 0.7901, 0.8613], ["B", 0.7973, 0.7005, 0.5516], ["Hf", 0.4142, 0.8318, 0.536], ["Hf", 0.5667, 0.6462, 0.5925], ["O", 0.5256, 0.0088, 0.6884], ["Hf", 0.5463, 0.8554, 0.8525], ["O", 0.0938, 0.2879, 0.5549], ["O", 0.4103, 0.4577, 0.9871], ["B", 0.928, 0.6179, 0.8346], ["O", 0.5501, 0.3258, 0.7926], ["O", 0.0158, 0.6692, 0.8583], ["O", 0.0066, 0.8402, 0.813], ["O", 0.7413, 0.3047, 0.8012], ["O", 0.5676, 0.5168, 0.4997], ["B", 0.0711, 0.5073, 0.6614], ["O", 0.7362, 0.2331, 0.8843], ["Hf", 0.6503, 0.3498, 0.8495], ["Hf", 0.1128, 0.5661, 0.905], ["O", 0.1676, 0.2202, 0.7846], ["O", 0.449, 0.1704, 0.5486], ["O", 0.9355, 0.5018, 0.8283], ["O", 0.6886, 0.1308, 0.585], ["O", 0.4128, 0.8656, 0.967], ["B", 0.2067, 0.1472, 0.8606], ["O", 0.8159, 0.8509, 0.752], ["Hf", 0.3808, 0.9348, 0.6988], ["O", 0.3004, 0.8746, 0.5778], ["Hf", 0.4264, 0.4469, 0.7896], ["O", 0.8797, 0.342, 0.9823], ["O", 0.9135, 0.8886, 0.5447], ["O", 0.5994, 0.936, 0.6253], ["O", 0.2232, 0.445, 0.9315], ["O", 0.0268, 0.9426, 0.7225], ["B", 0.6235, 0.9767, 0.6664], ["B", 0.034, 0.3861, 0.5413], ["Hf", 0.6096, 0.1757, 0.5353], ["O", 0.6133, 0.34, 0.527], ["O", 0.6867, 0.8811, 0.6902], ["O", 0.5761, 0.8724, 0.9203], ["O", 0.9703, 0.2393, 0.9235], ["O", 0.1133, 0.4505, 0.8592], ["B", 0.3843, 0.1151, 0.5767], ["B", 0.6587, 0.3255, 0.7737], ["O", 0.7214, 0.0599, 0.6656], ["O", 0.0646, 0.7931, 0.5761], ["O", 0.0722, 0.6906, 0.7352], ["O", 0.9328, 0.0206, 0.6557], ["O", 0.2817, 0.2858, 0.6814], ["O", 0.2647, 0.6191, 0.7314], ["O", 0.5516, 0.5151, 0.8343], ["O", 0.6056, 0.1119, 0.4768], ["O", 0.7373, 0.465, 0.8795], ["Hf", 0.852, 0.3759, 0.9208], ["Hf", 0.3886, 0.0664, 0.8242], ["O", 0.3025, 0.2137, 0.8659], ["O", 0.3671, 0.3788, 0.4742], ["B", 0.8813, 0.0944, 0.7814], ["O", 0.5409, 0.0406, 0.854], ["O", 0.7557, 0.6902, 0.9336], ["O", 0.4836, 0.4544, 0.6916], ["O", 0.531, 0.6965, 0.5303], ["O", 0.8372, 0.0958, 0.7425], ["O", 0.5102, 0.2831, 0.8811], ["O", 0.1153, 0.6301, 0.9667], ["Hf", 0.0621, 0.3169, 0.6173], ["O", 0.4457, 0.6992, 0.8297], ["O", 0.9143, 0.8401, 0.876], ["Hf", 0.6512, 0.5744, 0.9173], ["B", 0.4662, 0.5175, 0.9575], ["O", 0.266, 0.8592, 0.74], ["B", 0.3501, 0.8264, 0.6108], ["O", 0.5975, 0.6776, 0.4613], ["Hf", 0.2894, 0.4464, 0.6892], ["O", 0.7633, 0.0091, 0.9392], ["O", 0.8937, 0.6426, 0.5519], ["O", 0.3967, 0.8893, 0.478], ["O", 0.1438, 0.1244, 0.9724], ["B", 0.0065, 0.4275, 0.848], ["O", 0.7168, 0.9123, 0.8666], ["O", 0.9798, 0.1284, 0.4993], ["O", 0.7897, 0.1872, 0.5114], ["O", 0.4589, 0.5882, 0.7624], ["O", 0.8374, 0.0281, 0.8109], ["O", 0.8768, 0.2822, 0.6319], ["O", 0.2297, 0.0429, 0.844], ["O", 0.3975, 0.8671, 0.894], ["O", 0.2561, 0.0581, 0.6988], ["B", 0.1516, 0.6156, 0.724], ["Hf", 0.8214, 0.8564, 0.8161], ["O", 0.5568, 0.4912, 0.5711], ["O", 0.644, 0.8233, 0.8007], ["O", 0.5628, 0.1417, 0.9324], ["O", 0.2541, 0.6502, 0.8898], ["Hf", 0.7986, 0.8441, 0.9187], ["O", 0.1221, 0.5167, 0.7024], ["O", 0.7114, 0.4497, 0.9534], ["O", 0.3388, 0.4426, 0.8395], ["O", 0.8431, 0.6819, 0.8208], ["B", 0.5675, 0.6363, 0.4972], ["O", 0.1688, 0.5888, 0.5465], ["B", 0.4691, 0.5346, 0.6613], ["O", 0.4355, 0.7499, 0.5983], ["Hf", 0.3378, 0.3754, 0.8927], ["O", 0.1019, 0.18, 0.8727], ["B", 0.0199, 0.8007, 0.8569], ["O", 0.5332, 0.6127, 0.9658], ["O", 0.956, 0.4997, 0.9201], ["O", 0.8926, 0.8529, 0.972], ["O", 0.3881, 0.1234, 0.7688], ["O", 0.9994, 0.4456, 0.5756], ["O", 0.3199, 0.3778, 0.7487], ["O", 0.7733, 0.4409, 0.6604], ["Hf", 0.2744, 0.2104, 0.7362], ["Hf", 0.8369, 0.969, 0.7053], ["Hf", 0.6534, 0.7848, 0.7401], ["O", 0.9783, 0.1561, 0.7895], ["Hf", 0.1366, 0.1186, 0.5378], ["O", 0.4816, 0.8132, 0.7324], ["O", 0.7749, 0.7696, 0.516], ["O", 0.4034, 0.9003, 0.8153], ["Hf", 0.1066, 0.8327, 0.7623], ["B", 0.868, 0.3854, 0.6531], ["O", 0.2702, 0.1171, 0.5735], ["Hf", 0.0385, 0.627, 0.582], ["B", 0.8579, 0.8534, 0.5113], ["Hf", 0.0904, 0.0661, 0.6827], ["O", 0.0405, 0.6054, 0.6413], ["O", 0.1174, 0.8383, 0.8766], ["Hf", 0.8222, 0.1222, 0.6196], ["O", 0.9772, 0.4183, 0.663], ["O", 0.2221, 0.7493, 0.8041], ["O", 0.3665, 0.548, 0.6459], ["O", 0.9164, 0.1288, 0.5663], ["Hf", 0.3668, 0.73, 0.769], ["O", 0.201, 0.1358, 0.485], ["O", 0.4095, 0.2655, 0.9414], ["O", 0.0777, 0.1863, 0.7241], ["O", 0.1453, 0.6354, 0.4752], ["B", 0.5766, 0.4447, 0.5344], ["B", 0.4625, 0.8698, 0.9295], ["O", 0.6719, 0.3603, 0.7353], ["B", 0.0318, 0.8779, 0.5517], ["O", 0.4415, 0.0559, 0.6074], ["Hf", 0.6561, 0.4905, 0.6994], ["B", 0.2026, 0.6411, 0.5124], ["O", 0.0113, 0.408, 0.5026], ["O", 0.8739, 0.8875, 0.4721]]}, "structure_after_r2scan": {"lattice_angstrom": [[11.81, 0.0, 0.0], [0.0, 11.81, 0.0], [0.0, 0.0, 32.845]], "sites_fractional": [["In", 0.0088, 0.0155, 0.4575], ["In", 0.2549, 0.2509, 0.4497], ["In", 0.0264, 0.5115, 0.4537], ["In", 0.271, 0.7618, 0.448], ["In", 0.491, 0.0011, 0.4449], ["In", 0.7338, 0.2053, 0.4503], ["In", 0.4714, 0.4585, 0.4443], ["In", 0.7473, 0.7612, 0.4473], ["P", 0.1247, 0.3752, 0.4051], ["P", 0.3708, 0.1273, 0.4018], ["P", 0.1265, 0.8823, 0.4101], ["P", 0.3795, 0.6216, 0.4041], ["P", 0.6331, 0.3626, 0.4077], ["P", 0.8824, 0.12, 0.4048], ["P", 0.6265, 0.8837, 0.4021], ["P", 0.879, 0.6234, 0.4106], ["In", 0.0001, 0.2533, 0.36], ["In", 0.2469, 0.9984, 0.3596], ["In", 0.0016, 0.7517, 0.3628], ["In", 0.2485, 0.5004, 0.3599], ["In", 0.5024, 0.2499, 0.3593], ["In", 0.7543, 0.0036, 0.3582], ["In", 0.5024, 0.7496, 0.3598], ["In", 0.7521, 0.4998, 0.3623], ["P", 0.125, 0.125, 0.3146], ["P", 0.375, 0.375, 0.3146], ["P", 0.125, 0.625, 0.3146], ["P", 0.375, 0.875, 0.3146], ["P", 0.625, 0.125, 0.3146], ["P", 0.875, 0.375, 0.3146], ["P", 0.625, 0.625, 0.3146], ["P", 0.875, 0.875, 0.3146], ["In", 0.0, 0.0, 0.2697], ["In", 0.25, 0.25, 0.2697], ["In", 0.0, 0.5, 0.2697], ["In", 0.25, 0.75, 0.2697], ["In", 0.5, 0.0, 0.2697], ["In", 0.75, 0.25, 0.2697], ["In", 0.5, 0.5, 0.2697], ["In", 0.75, 0.75, 0.2697], ["P", 0.125, 0.375, 0.2247], ["P", 0.375, 0.125, 0.2247], ["P", 0.125, 0.875, 0.2247], ["P", 0.375, 0.625, 0.2247], ["P", 0.625, 0.375, 0.2247], ["P", 0.875, 0.125, 0.2247], ["P", 0.625, 0.875, 0.2247], ["P", 0.875, 0.625, 0.2247], ["In", 0.0, 0.25, 0.1798], ["In", 0.25, 0.0, 0.1798], ["In", 0.0, 0.75, 0.1798], ["In", 0.25, 0.5, 0.1798], ["In", 0.5, 0.25, 0.1798], ["In", 0.75, 0.0, 0.1798], ["In", 0.5, 0.75, 0.1798], ["In", 0.75, 0.5, 0.1798], ["P", 0.125, 0.125, 0.1348], ["P", 0.375, 0.375, 0.1348], ["P", 0.125, 0.625, 0.1348], ["P", 0.375, 0.875, 0.1348], ["P", 0.625, 0.125, 0.1348], ["P", 0.875, 0.375, 0.1348], ["P", 0.625, 0.625, 0.1348], ["P", 0.875, 0.875, 0.1348], ["In", 0.9994, 0.0003, 0.0893], ["In", 0.2467, 0.254, 0.0886], ["In", 0.0058, 0.4949, 0.0888], ["In", 0.2451, 0.756, 0.0904], ["In", 0.5025, 0.0007, 0.0883], ["In", 0.752, 0.2441, 0.0899], ["In", 0.4907, 0.5093, 0.0879], ["In", 0.7487, 0.7497, 0.0891], ["P", 0.1233, 0.3717, 0.0397], ["P", 0.3714, 0.1247, 0.0439], ["P", 0.122, 0.8755, 0.0438], ["P", 0.3619, 0.6392, 0.0431], ["P", 0.6161, 0.3662, 0.0479], ["P", 0.8878, 0.1323, 0.0428], ["P", 0.6314, 0.8787, 0.0409], ["P", 0.8754, 0.6204, 0.0455], ["In", 0.0187, 0.2333, 0.9869], ["In", 0.2361, 0.0101, 0.9986], ["In", 0.0036, 0.7407, 0.0005], ["In", 0.2261, 0.5173, 0.9953], ["In", 0.4646, 0.2781, 0.0019], ["In", 0.7854, 0.9904, 0.001], ["In", 0.4892, 0.7655, 0.998], ["In", 0.7759, 0.46, 0.0104], ["O", 0.0832, 0.9568, 0.5374], ["O", 0.4676, 0.4819, 0.9189], ["O", 0.0687, 0.1664, 0.634], ["O", 0.7085, 0.7128, 0.5839], ["O", 0.662, 0.635, 0.727], ["O", 0.1325, 0.4317, 0.644], ["B", 0.51, 0.6273, 0.844], ["Hf", 0.6876, 0.0792, 0.8842], ["B", 0.0177, 0.179, 0.7639], ["B", 0.8685, 0.1527, 0.5297], ["O", 0.3121, 0.8557, 0.6499], ["O", 0.5342, 0.5979, 0.6514], ["O", 0.2855, 0.7136, 0.5112], ["B", 0.5107, 0.9901, 0.598], ["B", 0.5034, 0.2225, 0.9149], ["O", 0.955, 0.3363, 0.8593], ["B", 0.0109, 0.2526, 0.8827], ["O", 0.5724, 0.6832, 0.8737], ["O", 0.5165, 0.946, 0.5583], ["Hf", 0.2407, 0.8291, 0.8607], ["B", 0.7845, 0.7121, 0.5531], ["Hf", 0.4022, 0.8356, 0.5361], ["Hf", 0.5558, 0.6586, 0.5936], ["O", 0.4925, 0.0127, 0.69], ["Hf", 0.5224, 0.8516, 0.8543], ["O", 0.0702, 0.2892, 0.5565], ["O", 0.4036, 0.4464, 0.9876], ["B", 0.9119, 0.6281, 0.8373], ["O", 0.5368, 0.3298, 0.7917], ["O", 0.998, 0.6844, 0.8594], ["O", 0.9768, 0.8497, 0.8123], ["O", 0.7301, 0.3151, 0.7977], ["O", 0.5426, 0.5212, 0.5014], ["B", 0.044, 0.5067, 0.6637], ["O", 0.7359, 0.2442, 0.8807], ["Hf", 0.6452, 0.3578, 0.848], ["Hf", 0.1105, 0.5787, 0.9049], ["O", 0.1258, 0.2044, 0.775], ["O", 0.427, 0.162, 0.5423], ["O", 0.9237, 0.5145, 0.8289], ["O", 0.6588, 0.136, 0.5863], ["O", 0.3547, 0.8929, 0.9703], ["B", 0.1975, 0.1431, 0.863], ["O", 0.7865, 0.8545, 0.7554], ["Hf", 0.3495, 0.9351, 0.6999], ["O", 0.286, 0.8804, 0.5772], ["Hf", 0.4105, 0.447, 0.7913], ["O", 0.8807, 0.3463, 0.98], ["O", 0.8969, 0.8921, 0.5488], ["O", 0.5769, 0.9447, 0.6278], ["O", 0.2226, 0.457, 0.9305], ["O", 0.9927, 0.942, 0.7231], ["B", 0.5944, 0.9856, 0.6693], ["B", 0.0161, 0.3891, 0.5417], ["Hf", 0.5903, 0.1793, 0.5346], ["O", 0.5856, 0.3445, 0.5291], ["O", 0.6582, 0.8901, 0.6937], ["O", 0.5249, 0.8381, 0.9386], ["O", 0.9666, 0.2455, 0.9208], ["O", 0.1062, 0.4696, 0.8573], ["B", 0.3659, 0.1189, 0.574], ["B", 0.6431, 0.3328, 0.7716], ["O", 0.6891, 0.0715, 0.67], ["O", 0.0464, 0.7983, 0.5817], ["O", 0.04, 0.6883, 0.7388], ["O", 0.898, 0.0267, 0.6579], ["O", 0.2566, 0.2851, 0.6854], ["O", 0.2317, 0.6143, 0.7366], ["O", 0.537, 0.5203, 0.8329], ["O", 0.597, 0.1117, 0.4764], ["O", 0.7276, 0.4742, 0.8787], ["Hf", 0.8484, 0.3841, 0.919], ["Hf", 0.3841, 0.0744, 0.8291], ["O", 0.2956, 0.2076, 0.868], ["O", 0.3543, 0.3701, 0.4743], ["B", 0.8349, 0.0991, 0.7908], ["O", 0.539, 0.0382, 0.8529], ["O", 0.7413, 0.695, 0.9367], ["O", 0.4545, 0.4564, 0.691], ["O", 0.523, 0.7034, 0.5311], ["O", 0.7834, 0.0881, 0.7536], ["O", 0.5062, 0.2838, 0.8783], ["O", 0.1097, 0.6351, 0.9673], ["Hf", 0.029, 0.3188, 0.6188], ["O", 0.4266, 0.7014, 0.8296], ["O", 0.892, 0.8524, 0.8754], ["Hf", 0.6413, 0.5777, 0.9185], ["B", 0.4629, 0.5089, 0.9597], ["O", 0.2353, 0.8512, 0.7377], ["B", 0.3322, 0.8305, 0.6105], ["O", 0.5977, 0.6764, 0.4632], ["Hf", 0.2608, 0.4468, 0.6933], ["O", 0.7567, 0.0111, 0.9364], ["O", 0.879, 0.6506, 0.5528], ["O", 0.3897, 0.8887, 0.4775], ["O", 0.1426, 0.1251, 0.9691], ["B", 0.9997, 0.4423, 0.8474], ["O", 0.6868, 0.8923, 0.8737], ["O", 0.956, 0.1297, 0.5037], ["O", 0.7699, 0.1969, 0.514], ["O", 0.4308, 0.5886, 0.7626], ["O", 0.7893, 0.0441, 0.825], ["O", 0.844, 0.2894, 0.633], ["O", 0.2222, 0.0365, 0.8485], ["O", 0.3789, 0.8957, 0.8959], ["O", 0.2229, 0.0601, 0.7042], ["B", 0.1191, 0.6122, 0.728], ["Hf", 0.7922, 0.8541, 0.8191], ["O", 0.5519, 0.5028, 0.5731], ["O", 0.6174, 0.8251, 0.803], ["O", 0.5739, 0.1396, 0.9254], ["O", 0.2331, 0.6879, 0.8909], ["Hf", 0.7949, 0.8451, 0.9225], ["O", 0.0917, 0.5152, 0.7052], ["O", 0.7099, 0.4523, 0.9525], ["O", 0.3306, 0.4381, 0.8429], ["O", 0.8192, 0.6869, 0.825], ["B", 0.557, 0.6401, 0.4982], ["O", 0.151, 0.5967, 0.5469], ["B", 0.4347, 0.5411, 0.6622], ["O", 0.4171, 0.7525, 0.5987], ["Hf", 0.3366, 0.3723, 0.8958], ["O", 0.0933, 0.1859, 0.8683], ["B", 0.9966, 0.8146, 0.8564], ["O", 0.5299, 0.6019, 0.9693], ["O", 0.9517, 0.5092, 0.9185], ["O", 0.8894, 0.8585, 0.9742], ["O", 0.3752, 0.1329, 0.7743], ["O", 0.9815, 0.4512, 0.5754], ["O", 0.2966, 0.3778, 0.7529], ["O", 0.7429, 0.4548, 0.6578], ["Hf", 0.2607, 0.2097, 0.7395], ["Hf", 0.8059, 0.9785, 0.7103], ["Hf", 0.6243, 0.7894, 0.7418], ["O", 0.94, 0.1499, 0.7932], ["Hf", 0.1148, 0.1231, 0.5396], ["O", 0.4522, 0.8166, 0.7346], ["O", 0.7627, 0.7791, 0.5168], ["O", 0.3833, 0.9067, 0.8181], ["Hf", 0.0775, 0.8347, 0.762], ["B", 0.8366, 0.3945, 0.6531], ["O", 0.2516, 0.128, 0.5731], ["Hf", 0.0224, 0.6309, 0.5837], ["B", 0.8489, 0.8608, 0.5132], ["Hf", 0.0561, 0.0688, 0.6834], ["O", 0.0211, 0.6058, 0.6427], ["O", 0.0884, 0.864, 0.8756], ["Hf", 0.7891, 0.1284, 0.6226], ["O", 0.9452, 0.4239, 0.6644], ["O", 0.1969, 0.767, 0.8059], ["O", 0.3288, 0.5564, 0.6503], ["O", 0.8884, 0.1347, 0.5704], ["Hf", 0.3379, 0.7294, 0.7702], ["O", 0.1669, 0.1279, 0.4832], ["O", 0.417, 0.2569, 0.9405], ["O", 0.9975, 0.1781, 0.7219], ["O", 0.1397, 0.6348, 0.4745], ["B", 0.5583, 0.4519, 0.5364], ["B", 0.4174, 0.8799, 0.9351], ["O", 0.6506, 0.3687, 0.733], ["B", 0.0142, 0.8825, 0.557], ["O", 0.4237, 0.0662, 0.6058], ["Hf", 0.626, 0.4985, 0.6979], ["B", 0.1907, 0.6444, 0.5127], ["O", 0.9986, 0.4089, 0.5025], ["O", 0.874, 0.8921, 0.4746]]}, "definitions": "The barrier for holes is the channel's valence edge less the insulator's, and that for electrons is the insulator's conduction edge less the channel's. By our own rule, the glass's valence edge passes over one filled level for every 20 anions, which in oxides usually puts it 0.2 to 0.7 eV under the highest, and with nitrogen can put it further. Its conduction edge passes over up to as many empty levels that are spread over fewer than ten atoms.", "run_times": ["r²SCAN and HSE06 on the channel's crystal in our DFT code (8 atoms): 28 s on 16 vCPUs (AMD EPYC).", "melt, quench and vibrations of the glass with PET-MAD, 6 runs (110 atoms): 899 to 1,088 s each on 4 vCPUs (Intel Xeon).", "r²SCAN relaxation of the glass in our DFT code, 6 runs (110 atoms): 247 to 1,365 s each on 16 vCPUs (AMD EPYC, Intel Xeon).", "levels of the glass in our DFT code, once with HSE06 and twice with dielectric-dependent PBE0, 6 runs (110 atoms): 320 to 625 s each on 16 vCPUs (AMD EPYC, Intel Xeon).", "melt and quench of the insulator on the channel with PET-MAD, 10 runs (254 atoms): 606 to 1,537 s each on 16 vCPUs (AMD EPYC, Intel Xeon).", "r²SCAN relaxation of the stack in our DFT code, 10 runs (254 atoms): 384 to 1,019 s each on 16 vCPUs (Intel Xeon)."]}